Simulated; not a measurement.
{"step": "a step that breaks Si161–Si163 and N268–H271 and forms Hf44–O149, Hf46–N268, Hf49–O146, Si161–O191 and Si163–H271, which the search gave in place of Si–Si + NH₃ → Si–NH₂ + H–Si", "site": "a vacancy of O", "place": "2.2 Å into the amorphous SiO₂ from interface 1, monoclinic HfO₂(001) under amorphous SiO₂", "stack": "monoclinic HfO₂(001) on amorphous SiO₂", "model": "The clean cell has 267 atoms and is 11.5 × 11.6 Å in the plane. It repeats 13 Å of monoclinic HfO₂ and 14 Å of amorphous SiO₂, with no vacuum. The periodic stack has 13 Å of monoclinic HfO₂(001), at its own lattice, and 14 Å of amorphous SiO₂, with two abrupt interfaces and no hydrogen. The glass was melted and quenched between the crystal's faces, with springs to keep the crystal whole, on the learned potential NEP89, and then annealed on the learned potential PET-MAD, while a restraint kept the layers from polarising along the normal. This one was chosen from 8 that r²SCAN relaxed, by their energies, gaps, built-in fields and odd coordinations. r²SCAN aged it by keeping whichever of 377 local disturbances lowered it, and relaxed its atoms and its period. It is one model of many possible local structures.", "method": "Plane-wave PAW DFT in our DFT code, with waves that fade out about a cutoff of 510 eV and end at 561, the one k-point (¼, ¼, ¼) and 0.01 eV of Gaussian smearing. A model of springs sketched routes for this step, with its possible partners and the sides from which they meet. PET-MAD and another learned potential followed those, and proposed 8 routes. The meta-GGA r²SCAN took a single point at each one's top, and relaxed the ends of each, with all atoms free in a fixed lattice. It ran a climbing-image nudged elastic band of five inner images on 4 of them, and the one with about the lowest top is given, with a preference for the named bonds and for low ends. The screened hybrid HSE06 then relaxed that route's ends and band again. The values in the double range-separated hybrid HISS are single points on HSE06's structures. The values in r²SCAN+rVV10 and the GGA RPBE are single points on r²SCAN's structures. The periodic images of each stage's fitted dipole are removed by this study's own model of layered dielectrics. Every functional's start, top and end were solved with a search for lower electronic states. This is one step at one site of one model, and another mechanism can be lower. The energies have no vibrations, tunnelling or temperature.", "known_errors": "Against 10 measured activation energies of H₂'s reaction with dangling bonds and of the H's loss, with zero-point terms, HSE06 was 0.35 eV off on average (16% of their size). That missed our marks, but beat predicting no change between like cases. The others' mean misses were: HISS 0.36 eV (17%), r²SCAN 0.39 eV (18%). At the Si and Ge of a channel, its barriers counted from H₂ in the gas were on average 0.33 eV too low (21%), and its energies to free an H atom 0.48 eV too high (18%). Some of the measured barriers count from H₂ dissolved in the oxide, which could move that first error by 0.1 eV (6%) either way. Those are all in Si, SiGe, SiC or SiO₂, and no other material's, passivant's or step's energy was checked. In 162 cases drawn at random, a wider search from another seed found a top over 0.1 eV lower in r²SCAN for 11, by up to 1.05 eV (65% of its barrier). In 124 cases, VASP's r²SCAN barrier on the same structures differed by 0.01 eV on average (0.9%). A site alone was relaxed once from the clean stack's structure, with no search for lower forms. ", "notes": ["The path was begun for the named step, so a more direct one between these ends can be much lower.", "In HSE06 and r²SCAN the step between the relaxed ends differs from its name, as Si161–O191 also forms and Si161–N268 is parted at both ends.", "In HSE06 and r²SCAN no part of the molecule ends on the bond's own Si161."], "conventions": "The reaction energy is the end's less the start's. Each is this route's own local minimum, with the reactants or the products side by side, and their lowest form can lie well under it. Atoms keep their numbers in the clean stack, but for added ones and the site's own H, which follow those, and z runs across the layers. Each near atom is given in one periodic image, so a bond may cross the cell's edge. An IAO charge is an atom's charge in our DFT code's intrinsic atomic orbitals.", "bonds_in_HSE06": {"broken": ["Si161–Si163", "N268–H271"], "formed": ["Hf44–O149", "Hf46–N268", "Hf49–O146", "Si161–O191", "Si163–H271"]}, "barrier_eV": {"HSE06": 0.9, "HISS": 0.97, "r²SCAN": 0.79, "r²SCAN+rVV10": 0.77, "RPBE": 0.87}, "reverse_barrier_eV": {"HSE06": 3.16, "HISS": 3.55, "r²SCAN": 3.05, "r²SCAN+rVV10": 3.08, "RPBE": 2.51}, "reaction_energy_eV": {"HSE06": -2.26, "HISS": -2.58, "r²SCAN": -2.27, "r²SCAN+rVV10": -2.31, "RPBE": -1.64}, "eV over the neutral site alone and NH₃ in the gas": {"start": {"HSE06": -0.22, "HISS": -0.3, "r²SCAN": -0.42, "r²SCAN+rVV10": -0.69, "RPBE": 0.49}, "top": {"HSE06": 0.68, "HISS": 0.67, "r²SCAN": 0.36, "r²SCAN+rVV10": 0.08, "RPBE": 1.36}, "end": {"HSE06": -2.48, "HISS": -2.88, "r²SCAN": -2.69, "r²SCAN+rVV10": -3.0, "RPBE": -1.16}}, "agreement_of_the_functionals": {"spread_of_the_barrier": "0.20 eV, or 22% of HSE06's barrier", "all_give_the_reaction_energy_one_sign": true}, "paths": {"HSE06": {"distance_along_it_angstrom": [0.0, 0.96, 1.79, 2.91, 4.19, 5.74, 6.35], "uncorrected_energy_eV": [0.0, 0.12, 0.9, -0.09, -1.81, -2.24, -2.26], "lengths_angstrom": {"Hf44–O149": [3.07, 2.84, 2.62, 2.36, 2.17, 2.14, 2.14], "Hf46–N268": [3.2, 3.14, 3.04, 2.74, 2.37, 2.29, 2.3], "Hf49–O146": [3.06, 3.04, 3.0, 2.88, 2.58, 2.48, 2.49], "Si161–Si163": [2.36, 2.41, 2.63, 3.15, 3.73, 3.91, 3.94], "Si161–O191": [3.2, 3.15, 3.01, 2.6, 1.72, 1.7, 1.7], "Si161–N268": [3.16, 3.18, 3.12, 3.38, 3.73, 3.56, 3.53], "Si163–H271": [2.55, 2.32, 1.77, 1.45, 1.42, 1.43, 1.44], "N268–H271": [1.02, 1.02, 1.43, 2.15, 2.2, 2.32, 2.4]}}, "r²SCAN": {"distance_along_it_angstrom": [0.0, 1.56, 2.54, 3.66, 4.64, 5.62, 6.76], "uncorrected_energy_eV": [0.0, 0.78, -0.06, -1.45, -2.07, -2.21, -2.27], "lengths_angstrom": {"Hf44–O149": [3.05, 2.61, 2.38, 2.22, 2.16, 2.15, 2.14], "Hf46–N268": [3.2, 3.05, 2.82, 2.46, 2.32, 2.3, 2.29], "Hf49–O146": [3.05, 3.0, 2.91, 2.68, 2.51, 2.47, 2.49], "Si161–Si163": [2.36, 2.62, 3.08, 3.64, 3.79, 3.9, 3.94], "Si161–O191": [3.2, 3.02, 2.7, 1.8, 1.72, 1.71, 1.71], "Si161–N268": [3.17, 3.12, 3.34, 3.71, 3.66, 3.55, 3.53], "Si163–H271": [2.54, 1.77, 1.46, 1.42, 1.42, 1.43, 1.44], "N268–H271": [1.02, 1.43, 2.14, 2.19, 2.2, 2.23, 2.42]}}}, "hydrogen's_vibrations_in_r²SCAN": {"moving_atoms_with_all_others_held": ["H271"], "harmonic_modes_per_cm": {"start": [1074, 1190, 3347], "top": ["965i", 1217, 1499], "end": [832, 941, 2417]}, "zero_point_energy_to_add_eV": {"barrier": {"H": -0.18, "D": -0.127}, "reverse_barrier": {"H": -0.091, "D": -0.065}, "reaction_energy": {"H": -0.088, "D": -0.062}}}, "rates": {"about": "Estimates as (kT/h) exp(−barrier/kT), with any zero-point term above, and with no entropy or tunnelling. They are for atoms that already lie as at that end, so the supply of a reactant isn't in them. A barrier under 0.15 eV has none, nor has a path with no top between its ends, or an end that is held or that lies over a dip. The isotope ratio is from the harmonic partition functions of the modes above. An error of 0.1 eV is a factor of 18 at 125 °C, and of 6 at 400 °C.", "forward at 125 °C": {"log10_per_second": {"HSE06": 3.8, "HISS": 2.9, "r²SCAN": 5.2, "r²SCAN+rVV10": 5.5, "RPBE": 4.2}, "spread_in_decades": 2.6, "rate_over_that_with_D_for_every_moving_H": 4.8}, "forward at 400 °C": {"log10_per_second": {"HSE06": 7.8, "HISS": 7.2, "r²SCAN": 8.6, "r²SCAN+rVV10": 8.7, "RPBE": 8.0}, "spread_in_decades": 1.5, "rate_over_that_with_D_for_every_moving_H": 2.6}, "reverse at 125 °C": {"log10_per_second": {"HSE06": -25.9, "HISS": -30.9, "r²SCAN": -24.5, "r²SCAN+rVV10": -24.9, "RPBE": -17.7}, "spread_in_decades": 13.2, "rate_over_that_with_D_for_every_moving_H": 2.4}, "reverse at 400 °C": {"log10_per_second": {"HSE06": -9.8, "HISS": -12.8, "r²SCAN": -9.0, "r²SCAN+rVV10": -9.2, "RPBE": -5.0}, "spread_in_decades": 7.8, "rate_over_that_with_D_for_every_moving_H": 1.8}}, "electrons_in_HSE06": {"gap of monoclinic HfO₂, eV": 5.68, "start": {"iao_charges": {"N268": -0.72, "H269": 0.34, "H270": 0.32, "H271": 0.33, "Si163": 1.32, "Si161": 1.31}, "localised orbitals over the valence edge of monoclinic HfO₂": [{"eV": 1.34, "spin": "both", "filling": 1.0, "largest_shares": {"Si163": 0.25, "Si161": 0.2, "O267": 0.12, "O249": 0.08}}]}, "top": {"iao_charges": {"N268": -0.83, "H269": 0.31, "H270": 0.29, "H271": 0.07, "Si163": 1.46, "Si161": 1.53}, "localised orbitals over the valence edge of monoclinic HfO₂": [{"eV": 1.46, "spin": "both", "filling": 1.0, "largest_shares": {"N268": 0.24, "H271": 0.18, "Si163": 0.12, "O267": 0.07}}]}, "end": {"iao_charges": {"N268": -0.87, "H269": 0.31, "H270": 0.31, "H271": -0.2, "Si163": 1.58, "Si161": 1.71}, "localised orbitals over the valence edge of monoclinic HfO₂": [{"eV": -0.02, "spin": "both", "filling": 1.0, "largest_shares": {"O237": 0.18, "N268": 0.18, "O145": 0.08, "O245": 0.03}}]}}, "ends_in_HSE06": {"start": [{"atom": "N268", "bonds_angstrom": {"H271": 1.016, "H269": 1.02, "H270": 1.022, "Si152": 1.978}, "bond_angles_degrees": [103.9, 105.4, 106.6, 107.1, 108.9, 123.8]}, {"atom": "H269", "bonds_angstrom": {"N268": 1.02}}, {"atom": "H270", "bonds_angstrom": {"N268": 1.022}}, {"atom": "H271", "bonds_angstrom": {"N268": 1.016}}, {"atom": "Si163", "bonds_angstrom": {"O197": 1.625, "O240": 1.629, "O202": 1.655, "Si161": 2.364}, "bond_angles_degrees": [90.4, 104.2, 109.6, 112.2, 116.8, 122.8]}, {"atom": "Si161", "bonds_angstrom": {"O149": 1.636, "O146": 1.726, "O267": 1.736, "O249": 1.935, "Si163": 2.364}}], "end": [{"atom": "N268", "bonds_angstrom": {"H270": 1.014, "H269": 1.014, "Si152": 1.82, "Hf46": 2.295}, "bond_angles_degrees": [97.5, 105.1, 105.4, 108.6, 116.8, 122.5]}, {"atom": "H269", "bonds_angstrom": {"N268": 1.014}}, {"atom": "H270", "bonds_angstrom": {"N268": 1.014}}, {"atom": "H271", "bonds_angstrom": {"Si163": 1.444}}, {"atom": "Si163", "bonds_angstrom": {"H271": 1.444, "O240": 1.608, "O197": 1.61, "O202": 1.631}, "bond_angles_degrees": [104.1, 109.5, 109.8, 110.1, 110.7, 112.5]}, {"atom": "Si161", "bonds_angstrom": {"O267": 1.668, "O249": 1.696, "O191": 1.702, "O149": 1.703, "O146": 1.786}}]}, "near_atoms_in_HSE06_angstrom": {"start": {"H271": [-0.74, 0.71, 0.38], "N268": [-1.39, 0.54, -0.38], "Si163": [0.46, -1.37, 1.23], "H270": [-1.02, -0.23, -0.93], "H269": [-2.25, 0.19, 0.04], "Si161": [1.67, -0.22, -0.44], "O249": [0.73, -0.99, -1.95], "O197": [-0.86, -2.25, 0.91], "O267": [2.43, 0.5, 0.95], "O240": [0.07, -0.53, 2.57], "O149": [1.63, 1.14, -1.34], "O202": [1.78, -2.32, 1.54], "Si152": [-1.92, 2.28, -1.16], "Hf46": [0.5, 0.78, -2.96], "O227": [-0.56, 2.43, -2.13], "O146": [2.85, -1.46, -0.7], "O237": [-2.2, 2.68, 0.45], "O122": [-1.31, 0.09, -3.6], "Si184": [3.17, -2.21, 0.74], "O233": [-3.08, 1.41, -2.02], "Si155": [-2.02, -3.4, 1.02], "Si178": [3.97, 0.32, 1.32], "Si170": [-0.23, -0.3, 4.13], "O241": [-2.77, -2.0, -2.36], "Si151": [-3.43, 2.23, 1.41], "O232": [-4.16, 1.07, 0.53], "O261": [-3.02, 1.52, 2.81], "Hf42": [-3.27, -0.34, -3.22], "O191": [3.98, 0.32, -2.6], "O242": [4.8, 0.86, 0.06], "Si189": [-5.26, 1.02, -0.66], "Hf44": [3.72, 2.03, -3.42], "Hf49": [4.97, -1.32, -2.9]}, "top, those over 0.1 Å from the start": {"H271": [0.0, 0.0, 0.0], "N268": [-1.22, 0.54, -0.52], "Si163": [0.35, -1.25, 1.2], "H270": [-1.4, -0.24, -1.15], "H269": [-1.79, 0.31, 0.28], "Si161": [1.83, -0.11, -0.66], "O249": [0.87, -0.9, -1.94], "O197": [-1.0, -2.06, 0.9], "O267": [2.41, 0.53, 0.81], "O240": [0.13, -0.45, 2.59], "O149": [1.9, 1.24, -1.59], "O202": [1.62, -2.27, 1.32], "Si152": [-1.85, 2.19, -1.14], "O146": [2.93, -1.41, -0.75], "O191": [4.09, 0.28, -2.61], "O242": [4.83, 0.74, 0.06]}, "end, those over 0.1 Å from the start": {"H271": [0.38, -0.01, 1.04], "N268": [-0.73, 0.81, -0.93], "Si163": [0.27, -1.39, 1.45], "H270": [-1.21, -0.02, -0.6], "H269": [-0.04, 1.02, -0.21], "Si161": [2.7, 0.03, -1.31], "O249": [1.36, -0.79, -1.95], "O197": [-1.1, -2.02, 0.89], "O267": [2.6, 0.47, 0.3], "O240": [0.24, -1.32, 3.06], "O149": [2.13, 1.53, -1.89], "O202": [1.54, -2.25, 0.89], "Si152": [-1.74, 2.29, -1.22], "Hf46": [0.43, 0.84, -2.91], "O227": [-0.44, 2.66, -2.33], "O146": [3.45, -1.54, -0.92], "O237": [-2.02, 2.65, 0.42], "Si184": [3.1, -2.23, 0.54], "O233": [-2.98, 1.41, -2.01], "Si155": [-2.1, -3.32, 0.97], "Si178": [3.91, 0.23, 1.24], "Si170": [-0.19, -0.44, 4.34], "Si151": [-3.25, 2.21, 1.37], "O232": [-3.95, 1.03, 0.51], "O191": [4.0, 0.25, -2.38], "O242": [5.08, 0.65, 0.25], "Si189": [-5.09, 0.96, -0.62], "Hf44": [3.56, 2.05, -3.39], "Hf49": [5.05, -1.46, -2.83]}}, "other_routes_in_r²SCAN": ["Its top lies 3.28 eV over the given one's, and in it Si161–O249 also breaks.", "Its top lies 2.14 eV over the given one's, and in it Si161–O249 also breaks.", "Its top lies 1.27 eV over the given one's, and in it Si161–O249 also breaks."], "run_times": ["r²SCAN relaxation in our DFT code (267 atoms): 128 s on 16 vCPUs (AMD EPYC).", "r²SCAN single point with a search for lower states in our DFT code, 2 runs (266 to 267 atoms): 174 to 220 s each on 32 vCPUs (AMD EPYC).", "sketches of the reaction's routes from a model of springs: 3 s on 2 vCPUs (Intel Xeon).", "searches for saddles and their ends with a learned potential, and not DFT (270 atoms): 147 s on one shared H100.", "r²SCAN single point in our DFT code, 8 runs (270 atoms): 90 to 309 s each on 16 vCPUs (AMD EPYC, Intel Xeon).", "r²SCAN relaxation of a reaction's end in our DFT code, 17 runs (266 to 270 atoms): 185 to 1,144 s each on 16 vCPUs (AMD EPYC, Intel Xeon, Intel Xeon 6975P-C).", "search of the reaction's routes with the learned potential PET-MAD (270 atoms): 1,152 s on 16 vCPUs (AMD EPYC).", "r²SCAN elastic band in our DFT code, 4 runs (270 atoms): 1,352 to 10,112 s each on 32 vCPUs (AMD EPYC, Intel Xeon).", "r²SCAN single point with a search for lower states in our DFT code, 3 runs (270 atoms): 19 s each on one H100.", "HSE06 relaxation in our DFT code (267 atoms): 445 s on 32 vCPUs (AMD EPYC).", "HSE06 single point with a search for lower states in our DFT code (267 atoms): 61 s on one H200.", "HSE06 relaxation of a reaction's end in our DFT code, 3 runs (266 to 270 atoms): 26 to 28 s each on one H100.", "HSE06 elastic band in our DFT code (270 atoms): 170 s on one H100.", "HSE06 single point with a search for lower states in our DFT code, 4 runs (266 to 270 atoms): 64 to 66 s each on one H100.", "HISS single point with a search for lower states in our DFT code, 4 runs (266 to 270 atoms): 82 to 85 s each on one H100.", "HISS single point with a search for lower states in our DFT code (267 atoms): 89 s on one H200.", "RPBE single point with a search for lower states in our DFT code, 3 runs (270 atoms): 13 to 14 s each on one H100.", "RPBE single point with a search for lower states in our DFT code, 2 runs (266 to 267 atoms): 93 to 244 s each on 32 vCPUs (AMD EPYC, AMD EPYC 9755).", "r²SCAN+rVV10 single point with a search for lower states in our DFT code, 3 runs (270 atoms): 15 s each on one H100.", "r²SCAN+rVV10 single point with a search for lower states in our DFT code, 2 runs (266 to 267 atoms): 155 to 463 s each on 32 vCPUs (Intel Xeon).", "r²SCAN displacements of hydrogen in our DFT code, 3 runs (270 atoms): 281 to 367 s each on 16 vCPUs (AMD EPYC)."]}